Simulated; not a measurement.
{"formula": "NbMoGaC", "space_group": "P-3m1", "property": "optical response and colour of a metal", "method": {"name": "r²SCAN", "program": "dft", "known_error": "In our tests on 21 metals, its reflectance near 633 nm missed the measured one by 4 percentage points in the median, but by 19 to 28 in copper, TiN and AuAl₂, and in an earlier test by 38 in VN."}, "notes": ["The spectrum is that of independent particles, without local fields or spin–orbit coupling. The free electrons' damping isn't calculated, but taken as 0.1 eV. The transitions between bands are smeared by 0.1 eV, and their lifetimes, which would smooth peaks and dips, are left out.", "A reflectance is a flat surface's at normal incidence, and the colour is that of its mirror reflection in daylight. They and ε are means over polarisations. The film is free-standing and has that mean ε, and the sunlight is AM1.5G. The sphere is far smaller than the wavelength, and a value for a range is a mean over photon energy. The dip is the lowest clear local minimum from 390 to 750 nm, and its place is only rough.", "The lowest plasmon is taken as the first energy at which ε₁ rises through zero with an ε₂ under 2, or under 5 if that zero is sharp. The strongest peak of energy loss can lie far higher. Over 8 eV ε₁ often grazes zero, so the plasmon can be many eV wide, and another zero could have counted. Its energy hasn't been tested against measurement."], "structure": {"cell": {"a": 3.111, "c": 13.205}, "sites": [["Nb", "2d", "1/3", "2/3", 0.0931], ["Mo", "2d", "1/3", "2/3", 0.4141], ["Ga", "2d", "1/3", "2/3", 0.7422], ["C", "1a", 0, 0, 0], ["C", "1b", 0, 0, 0.5]], "relaxed_in": "r²SCAN", "starting_structure": "a calculated one, made by putting other elements into a structure from the Materials Project or the Crystallography Open Database and relaxing it with the learned potential PET-OMat"}, "values": {"unscreened_plasma_energy_of_free_electrons_eV": 4.36, "least_unscreened_plasma_energy_over_polarisations_eV": 1.62, "polarisation_of_plasmon_and_onset": "across c", "lowest_plasmon_eV": 20.91, "interband_onset_eV": null, "reflectance_percent": {"450 nm": 50, "550 nm": 46, "633 nm": 47, "650 nm": 50}, "permittivity_at_633_nm": {"ε1": 3.8, "ε2": 16}, "dip_in_reflectance": {"wavelength_nm": 600, "reflectance_percent": 44}, "interband_ε2": {"0.5 eV": 38, "0.75 eV": 36, "1 eV": 25, "1.25 eV": 32, "1.5 eV": 21, "2 eV": 15, "3 eV": 20, "5 eV": 11}, "colour_CIELAB": {"L*": 74, "a*": 1, "b*": -3, "C*": 3}, "sunlight_absorbed_by_an_opaque_piece_percent": 45, "daylight_through_a_10_nm_film_percent": 26, "width_of_hyperbolic_range_eV": 0.13, "absorption_of_a_small_sphere_in_water_um2_per_um3": {"400 to 700 nm": 11, "700 to 1350 nm": 5.2}, "mean_interband_ε2_from_800_to_2500_nm": 30}, "ground_state": {"method": "r²SCAN", "program": "dft", "energy_above_hull_meV_per_atom": 52, "magnetic_order": "none"}, "notes_on_the_results": {"notes": ["The free electrons' plasma energy is 4.36 eV (5.2 across c and 1.6 along c). The plasmon is given for light polarised across c, where the crystal conducts best. That polarisation's ε₁ first rises through zero at 1.03 eV, but with an ε₂ of 27 that is too damped to count as a plasmon. The lowest zero that is sharp, or has little loss, is the plasmon at 20.91 eV.", "Up to 8 eV, the mean ε₂ of the transitions between bands has local peaks of 21 at 2.8 eV and 14 at 6.6 eV. For light polarised across c, the ε₂ of the transitions between bands is already over 1 at 0.3 eV, the lowest energy that is looked at, so no onset is given. A clear window, in which it stays under 1 just above the plasmon, is looked for only where the plasmon lies under 5 eV.", "Between 0.5 and 5 eV, a small sphere of it in water absorbs with its most prominent peak at 4.52 eV, where its cross-section for each volume is 43 μm² per μm³ and ε is 0.01 + 9.6i for the polarisation that absorbs most. The sphere's plasmon needs ε₁ near −3.5 and a small ε₂.", "From 0.41 eV to 0.54 eV the crystal is hyperbolic: ε₁ is negative for one polarisation and positive for another, and in both larger in size than ε₂. The loss matters least at 0.48 eV, where ε is −90 + 61i across c and 46 + 42i along c. Its lower end is set by the positive ε₁, and just beyond it ε is 43 + 43i along c. Its upper end is set by the positive ε₁, and just beyond it ε is 47 + 48i along c."]}, "run_times": {"this_property": ["r²SCAN single point with independent-particle optics (8 atoms, 784 k-points, 101 bands, k·p interpolation between the k-points): 59 s on 4 vCPUs (AMD EPYC)."]}}